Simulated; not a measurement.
{"formula": "CuNiF4", "space_group": "Cmmm", "property": "band gap and magnetic moments under pressure", "method": {"name": "r²SCAN+U (U = 2.4 eV on Ni), from cells of slightly less and more volume with the shape and atoms relaxed, at 0 K", "program": "dft", "known_error": "In our tests of r²SCAN on nine mostly stiff crystals without moments, the gap's dE/d ln V was on average 1.0 eV from the measured one and its dE/dP 7 meV per GPa, though a soft crystal's error per GPa can be many times that, and those tests say nothing of a magnet's slopes."}, "notes": ["The remaining notes are on the crystal's structure and ground state.", "r²SCAN+U can choose the wrong magnetic order, or give one to a crystal that really has none."], "caution": "Some of these results are doubtful; see the notes after them.", "structure": {"cell": {"a": 6.375, "b": 6.592, "c": 3.17}, "sites": [["Cu", "2a", 0, 0, 0], ["Ni", "2c", 0.5, 0, 0.5], ["F", "4g", 0.2981, 0, 0], ["F", "4j", 0, 0.2029, 0.5]], "relaxed_in": "r²SCAN+U (U = 2.4 eV on Ni)", "starting_structure": "a calculated one from the Open Quantum Materials Database"}, "values": {"gap_slope_with_pressure_meV_per_GPa": -0.9, "gap_slope_with_log_volume_eV": 0.12, "least_direct_gap_slope_with_log_volume_eV": 0.11, "log_moment_slope_with_log_volume": 0.07, "hydrostatic_bulk_modulus_GPa": 128}, "ground_state": {"method": "r²SCAN+U", "program": "dft", "energy_above_hull_meV_per_atom": 28, "band_gap_eV": 0.44, "magnetic_order": "ferrimagnetic"}, "notes_on_the_results": {"notes": ["With 2% less and more volume (steps of 0.02 in ln V), and the shape and atoms relaxed, in the same magnetic order, the pressure changes by +2.67 and −2.44 GPa, which is a bulk modulus of 128 GPa. Each 1% of volume changes a by 0.35%, b by 0.38% and c by 0.27%.", "The r²SCAN+U gap changes by −3 meV when squeezed and by +2 meV when stretched, so dE/d ln V is 0.12 eV and dE/dP is −0.9 meV per GPa.", "The gap stays direct, so the least direct gap has nearly the same slope.", "The integral of the spin density's size, which is 0.47 μB per atom, changes by −0.13% when squeezed and by +0.13% when stretched, so d ln m/d ln V is 0.07. The net moment doesn't change.", "Its elastic constants didn't settle whether the structure is mechanically stable, and these results are for it with its symmetry kept.", "A slope of under 1 eV in the volume is within the method's error, so even its sign is unsure.", "The remaining notes are on the crystal's structure and ground state.", "The crystal's relaxation began in space group P2/m with 6 atoms in the primitive cell, and ended within 0.03 Å of the higher symmetry of space group Cmmm.", "Another structure of this formula, one built by analogy with a form of LiCoF₄, in space group P2_1/c, lies 21 meV per atom below the crystal.", "The crystal has moments on Cu, which has no U, and in our tests on such compounds the gap in r²SCAN+U was typically a third of HSE06's."]}, "run_times": {"this_property": ["r²SCAN+U relaxation in a fixed cell, 7 runs (6 atoms, 560 k-points, spin-polarised): from 8 s (1 step) to 21 s (3 steps) on 16 vCPUs (AMD EPYC), summing to 1.7 min.", "r²SCAN+U single point with band energies, 3 runs (6 atoms, 560 k-points, spin-polarised): from 9 s (bands at 115 k-points) to 10 s (bands at 118 k-points) on 16 vCPUs (AMD EPYC), summing to 29 s.", "Together these used 34 vCPU-minutes."]}}